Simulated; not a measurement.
{"formula": "BaDyCuTe3", "space_group": "Cmcm", "property": "surface energy and band edges", "of": {"face": "(1 3 0)", "termination": "Cu, with Ba at 0.50 Å beneath it as cut"}, "method": {"name": "r²SCAN+rVV10 on a slab", "program": "our DFT code", "known_error": "In our r²SCAN tests on ten faces, ionisation energies were 0.8 eV too low on average and up to 1.7 (MgO and ZnO), and seven faces' affinities 0.4 eV off on average and up to 1.2; the surface energy is untested."}, "notes": ["The cut breaks 5.3 Ba–Te (3.45 to 3.50 Å), 3.6 Dy–Te (3.07 Å) and 1.8 Cu–Te (2.67 Å) bonds per nm², for the two new faces together.", "The band edges leave out the 4f levels of Dy, which may really lie in the gap and set the ionisation energy or the affinity.", "The slab is bare and stoichiometric. A learned potential (PET-OMat) chose its cut and starting positions, from which r²SCAN+rVV10 relaxed it, with its middle held. A reconstruction may have been missed.", "The remaining notes are on the crystal's structure and ground state.", "Dy is calculated as trivalent, with its 4f electrons held in the core, so their moment and levels are left out. Its PAW file is pslibrary's, regenerated with an added f projector that was set by agreement with VASP.", "r²SCAN+rVV10 puts Cu's and Ag's filled d levels too high, so such a compound's gap is typically 0.6 to 1.1 eV too narrow, and can close.", "With spin–orbit coupling a gap in r²SCAN+rVV10 is usually too narrow, so it needn't be nearer the real one than the gap without.", "The ground state's values with spin–orbit coupling are our DFT code's without it, plus the changes that VASP finds in r²SCAN, since our DFT code can't add it with our PAW files that hold 4f electrons in the core."], "caution": "The crystal's structure or ground state is in some doubt; see the notes after the results.", "structure": {"cell": {"a": 4.401, "b": 14.794, "c": 11.325}, "sites": [["Ba", "4c", 0, 0.2507, 0.25], ["Dy", "4a", 0, 0, 0], ["Cu", "4c", 0, 0.5331, 0.25], ["Te", "4c", 0, 0.9305, 0.25], ["Te", "8f", 0, 0.3628, 0.5609]], "relaxed_in": "r²SCAN+rVV10", "starting_structure": "a calculated one from the Materials Project", "slab": {"atoms": 72, "thickness_A": 19.7, "surface_cell": {"a": 9.91, "b": 11.32, "gamma": 90.0}}}, "values": {"surface_energy_J_per_m2": 0.5, "ionisation_energy_eV": 4.03, "electron_affinity_eV": 3.31, "gap_at_face_eV": 0.71, "tensile_surface_stress_averaged_over_directions_N_per_m": 0.6, "outer_atoms_move_out_from_slab_middle_A": {"Cu": -0.64}}, "ground_state": {"method": "r²SCAN+rVV10", "program": "our DFT code", "energy_above_hull_meV_per_atom": 0, "magnetic_order_without_4f_moments": "none"}, "notes_on_the_results": {"notes": ["A calculation of the band edges in HSE06 failed.", "The values leave out spin–orbit coupling, which takes the crystal's gap from 0.71 to 0.51 eV, and can move both band edges.", "The remaining notes are on the crystal's structure and ground state.", "The ground state's band edges weren't searched for again with spin–orbit coupling, so its gap with that may be too wide."]}, "run_times": {"this_property": ["The learned potential PET-OMat, first guess at the structure, which DFT may not use (12 atoms): 8 s on 4 vCPUs (Intel Xeon).", "The learned potential PET-OMat, screening and relaxations of candidate slabs, 3 runs (at most 128 atoms): from 38 s (1 face) to 8.3 min (13 faces) on 16 vCPUs (AMD EPYC), summing to 10 min.", "Our DFT code, r²SCAN+rVV10 relaxation in a fixed cell, 4 runs (cell with vacuum): from 47 s (48 atoms, 6 k-points, 5 steps) to 1.9 min (48 atoms, 10 k-points, 5 steps) on 16 vCPUs, summing to 5.4 min.", "Our DFT code, r²SCAN+rVV10 relaxation in a fixed cell (36 atoms, 10 k-points, cell with vacuum, 6 steps): 7 s on one H100 GPU.", "Our DFT code, r²SCAN+rVV10 relaxation in a fixed cell (24 atoms, 10 k-points, cell with vacuum, 6 steps): 87 s on 4 vCPUs (Intel Xeon 6975P-C).", "Our DFT code, r²SCAN+rVV10 single point, 7 runs: from 25 s (12 atoms, 99 k-points) to 4.6 min (48 atoms, 9 k-points, cell with vacuum) on 4 vCPUs, summing to 12 min.", "Our DFT code, r²SCAN+rVV10 single point, 5 runs (cell with vacuum): from 19 s (48 atoms, 4 k-points) to 2.2 min (72 atoms, 9 k-points) on 16 vCPUs, summing to 5.0 min.", "Our DFT code, r²SCAN+rVV10 single point with band energies, 3 runs (cell with vacuum): from 2.8 min (72 atoms, 9 k-points, bands at 12 k-points) to 5.1 min (48 atoms, 14 k-points, bands at 21 k-points) on 16 vCPUs (Intel Xeon), summing to 12 min.", "Our DFT code, r²SCAN+rVV10 single point with band energies, 2 runs (12 atoms, bands at 1 k-point): 30 s (48 k-points) and 35 s (81 k-points) on 4 vCPUs (Intel Xeon).", "Our DFT code, HSE06 single point with band energies (12 atoms, 48 k-points, bands at 1 k-point): 2.3 min on 16 vCPUs (AMD EPYC).", "Our DFT code, HSE06 single point, 2 runs: 2.2 min (12 atoms, 48 k-points) and 18 min (24 atoms, 8 k-points, cell with vacuum) on 16 vCPUs.", "Our DFT code, HSE06 single point (36 atoms, 4 k-points, cell with vacuum): 56 min on 32 vCPUs (Intel Xeon).", "Our DFT code, HSE06 single point, unfinished (48 atoms, 4 k-points, cell with vacuum): 5.0 h on 32 vCPUs (Intel Xeon).", "Together these used 205 vCPU-hours and 7 s of an H100.", "These runs were for 3 cuts of its faces together."]}}